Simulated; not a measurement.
{"formula": "CrMnIrGa", "space_group": "F-43m", "property": "relaxed structure and formation energy", "method": {"name": "r²SCAN", "program": "dft", "known_error": "On magnetic metals in our tests, it missed measured formation enthalpies by 0.08 eV per atom and volumes by 2% on average. Its competing phases and elements may have used one too. Put on one zero, their energies agreed within 0.13 meV per atom in nine of ten, but about one magnetic run in fifty ended in another state."}, "notes": ["A learned potential took the relaxation's first steps, and DFT finished it. No distortion of lower symmetry was looked for, except any that an order of spins or orbitals brings, so the crystal may be unstable against one.", "The values with spin–orbit coupling rest on a further run, with no atom moved and the spins started along c. All the others leave it out.", "The hull is built from a list of measured and predicted phases of these elements, in the same method. Most of those were relaxed by a learned potential and then loosely by DFT, which in a few left the potential's cell as it was.", "In our tests the cohesive energies of 22 transition metals missed by 0.4 eV per atom on average, and a compound carries its elements' errors in proportion.", "The states at the Fermi level are averaged over about 0.1 eV.", "Our list of phases has no other structure of this formula, so none was compared.", "r²SCAN puts the magnetic metals Cr, Fe and Co too low in energy beside many of their compounds, so one that has been made can seem unstable, most of all where that element is among its competing phases. In our tests, the formation energies of CoSb, Co₂P, Zr₂Co, HfCo₂, FeGe, FeSi and Cr₃Si lay about 0.1 to 0.2 eV per atom above measured ones, but those of Pt's alloys with Cr or Fe (CrPt₃, FePt, FePt₃ and Fe₃Pt) lay about as far below.", "r²SCAN can give a metal moments that are too large, or that the real one lacks, and can choose the wrong order."], "values": {"formation_energy_eV_per_atom": -0.421, "energy_above_hull_meV_per_atom": 0, "cohesive_energy_eV_per_atom": 4.59, "band_gap_eV": 0.0, "states_at_fermi_level_per_eV_per_atom": 0.4, "unenhanced_sommerfeld_coefficient_mJ_per_K2_per_mol_of_atoms": 0.94, "density_g_per_cm3": 11.1, "volume_Å3_per_atom": 13.79, "magnetic_order": "ferrimagnetic", "kind_of_order_is_decided_in_this_method": true, "net_moment_μB_per_formula_unit": 1.05, "formation_energy_with_spin_orbit_eV_per_atom": -0.415, "band_gap_with_spin_orbit_eV": 0.0, "states_at_fermi_level_with_spin_orbit_per_eV_per_atom": 0.4, "dimensions_of_bonding": 3, "is_polar": false, "nearest_neighbours_Å": {"Cr–Ga": 2.62, "Cr–Mn": 2.62, "Mn–Ir": 2.62}, "neighbours": {"Cr": "4 Mn at 2.62 Å, 4 Ga at 2.62 Å and 6 Ir at 3.02 Å", "Mn": "4 Cr at 2.62 Å, 4 Ir at 2.62 Å and 6 Ga at 3.02 Å", "Ir": "4 Mn at 2.62 Å, 4 Ga at 2.62 Å and 6 Cr at 3.02 Å", "Ga": "4 Cr at 2.62 Å, 4 Ir at 2.62 Å and 6 Mn at 3.02 Å"}, "lowest_mixture_of_other_formulas": [{"formula": "CrMn2Ir", "space_group": "Fm-3m", "share_of_atoms": 0.444, "formation_energy_eV_per_atom": -0.352, "structure_is_by_analogy": true}, {"formula": "Ir3Ga5", "space_group": "P-4n2", "share_of_atoms": 0.222, "formation_energy_eV_per_atom": -0.517, "structure_is_from": "the Materials Project"}, {"formula": "MnIr2Ga4", "space_group": "R-3m", "share_of_atoms": 0.194, "formation_energy_eV_per_atom": -0.496, "structure_is_by_analogy": true}, {"formula": "Cr", "share_of_atoms": 0.139}], "energy_above_that_mixture_meV_per_atom": -53}, "structure": {"cell": {"a": 6.043}, "sites": [["Cr", "4a", 0, 0, 0], ["Mn", "4c", 0.25, 0.25, 0.25], ["Ir", "4b", 0.5, 0.5, 0.5], ["Ga", "4d", 0.75, 0.75, 0.75]], "relaxed_in": "r²SCAN", "before_relaxation": {"source": "a calculated one from the Open Quantum Materials Database", "space_group": "F-43m", "cell": {"a": 6.019}, "sites": [["Cr", "4a", 0, 0, 0], ["Mn", "4c", 0.25, 0.25, 0.25], ["Ir", "4b", 0.5, 0.5, 0.5], ["Ga", "4d", 0.75, 0.75, 0.75]]}}, "notes_on_the_results": {"notes": ["The formation energy is relative to antiferromagnetic bcc Cr, antiferromagnetic δ-Mn (lower in r²SCAN than its usual form), fcc Ir and α-Ga.", "The relaxed crystal is itself among the listed phases, one from Alexandria."]}, "run_times": {"relaxation_and_ground_state": ["The learned potential PET-OMat, first guess at the structure, which DFT may not use (4 atoms): 14 s on 4 vCPUs (AMD EPYC).", "r²SCAN single point, 8 runs (spin-polarised): from 7 s (4 atoms, 6×6×6 k-mesh) to 45 s (8 atoms, 512 k-points, light settings) on 4 vCPUs (AMD EPYC), summing to 2.5 min.", "r²SCAN single point (16 atoms, 256 k-points, spin-polarised, light settings): 13 s on 16 vCPUs (AMD EPYC).", "r²SCAN relaxation, 2 runs (4 atoms, 9×9×9 k-mesh, spin-polarised): 14 s (5 steps) and 15 s (6 steps) on 4 vCPUs (AMD EPYC).", "r²SCAN relaxation, 4 runs (spin-polarised): from 10 s (8 atoms, 336 k-points, 4 steps) to 26 s (8 atoms, 360 k-points, 7 steps) on 16 vCPUs (AMD EPYC), summing to 57 s.", "r²SCAN single point with band energies (4 atoms, 16×16×16 k-mesh, bands at 132 k-points, spin-polarised): 28 s on 4 vCPUs (AMD EPYC).", "r²SCAN single point with density of states (4 atoms, 14×14×14 k-mesh, spin-polarised): 19 s on 4 vCPUs (AMD EPYC).", "r²SCAN+SOC single point with density of states (4 atoms, 14×14×14 k-mesh): 99 s on 16 vCPUs (AMD EPYC).", "Together these used 61 vCPU-minutes."]}}